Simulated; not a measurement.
{"formula": "InRuSbO6", "space_group": "P4_2nm", "property": "magnetic ground state among collinear orders", "method": {"name": "r²SCAN", "program": "dft", "known_error": "On insulators without a U in our tests, it told rightly whether a magnet has a net moment or is an antiferromagnet in 124 of 135, missed measured ordered moments by 0.4 μB on average, and gave an order to 9 of 22 that really have none. Its competing phases and elements may have used any of our builds. Put on one zero, their energies agreed within 0.13 meV per atom in nine of ten, but about one magnetic run in fifty ended in another state."}, "notes": ["The moments are spins alone, and a site's is that within a sphere whose radius is about 0.4 of its atom's shortest bond. That holds only a third to three quarters of a 4d or 5d ion's spin.", "A label such as O1 counts that element's sites, in the structure's order.", "The values with spin–orbit coupling rest on a further run, with no atom moved and the spins started along c. All the others leave it out.", "The magnetic orders were compared without spin–orbit coupling, which is strong on Ru, and can change which is lowest."], "caution": "Some of these results are doubtful; see the notes after them.", "values": {"magnetic_order": "antiferromagnetic", "kind_of_order_is_decided_in_this_method": true, "net_moment_μB_per_formula_unit": 0.0, "site_moments_μB": {"Ru": [1.15, -1.15], "O1": [0.06, -0.06], "O3": [0.09, -0.09]}, "with_spin_orbit": {"sizes_of_spin_moments_μB": {"Ru": 1.15}}, "without_it_on_the_same_k_points": {"sizes_of_spin_moments_μB": {"Ru": 1.15}}, "list_of_orders": [{"order": "the ground state's order (spins opposed in all of the Ru–Ru pairs at 4.69 Å and half at 5.82 Å)", "energy_meV_per_magnetic_atom": -10.2}, {"order": "spins opposed in half of the Ru–Ru pairs at 4.69 Å and half at 5.82 Å", "energy_meV_per_magnetic_atom": -9.4}, {"order": "spins opposed in none of the Ru–Ru pairs at 4.69 Å and all at 5.82 Å", "energy_meV_per_magnetic_atom": -4.3}, {"order": "spins opposed in none of the Ru–Ru pairs at 4.69 Å and half at 5.82 Å", "energy_meV_per_magnetic_atom": -2.3}, {"order": "parallel spins", "energy_meV_per_magnetic_atom": 0}]}, "structure": {"cell": {"a": 4.69, "c": 9.576}, "sites": [["In", "2a", 0, 0, 0], ["Ru", "2a", 0, 0, 0.3346], ["Sb", "2a", 0, 0, 0.6672], ["O", "4c", 0.1827, 0.1827, 0.499], ["O", "4c", 0.1999, 0.1999, 0.1738], ["O", "4c", 0.2029, 0.2029, 0.8236]], "relaxed_in": "r²SCAN", "starting_structure": "a calculated one from the Alexandria database"}, "ground_state": {"method": "r²SCAN", "program": "dft", "energy_above_hull_meV_per_atom": 45}, "notes_on_the_results": {"notes": ["By their coarse meshes of k-points, the list's energies can be several meV off.", "Spins are opposed in all of the Ru–Ru pairs at 4.69 Å and in half at 5.82 Å. The spins form (111) layers 1.6 Å apart, two up and two down.", "This is the lowest state found from eight collinear starts. The list's distances and energies, per Ru, are from rougher runs with fewer k-points, on the structure relaxed from parallel spins. With the full k-points, and relaxed only where that promised a gain, this state lies 10.2 meV per Ru below parallel spins. Relaxing this order promised next to no gain, so its structure is the one to which the parallel start relaxed. The list leaves out the state without moments, which lies at +671.", "Without a U, the gap in r²SCAN of a compound with moments on an open d shell can be several times too narrow."]}}